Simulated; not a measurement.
{"formula": "Pt2Ga3", "space_group": "P-3m1", "property": "relaxed structure and formation energy", "method": {"name": "r²SCAN", "program": "our DFT code", "known_error": "On alloys and other crystals with few anions or none in our tests, it missed measured formation enthalpies by 0.05 eV per atom and volumes by 1.5% on average."}, "notes": ["A learned potential took the relaxation's first steps, and DFT finished it. No distortion of lower symmetry was looked for, except any that an order of spins or orbitals brings, so the crystal may be unstable against one.", "The values with spin–orbit coupling rest on a further run, with no atom moved. All the others leave it out. In our tests on six compounds, our DFT code and VASP differed by 0.01 eV per atom on average in the coupling's effect on the formation energy.", "The hull is built from a list of measured and predicted phases of these elements, in the same method. Most of those were relaxed by a learned potential and then loosely by DFT, which in a few left the potential's cell as it was.", "In our tests the cohesive energies of 22 transition metals missed by 0.4 eV per atom on average, and a compound carries its elements' errors in proportion.", "The states at the Fermi level are averaged over about 0.1 eV.", "A label such as Ga1 counts that element's sites, in the structure's order.", "The formation energy is relative to fcc Pt and α-Ga.", "Our list of phases has no other structure of this formula, so none was compared."], "structure": {"cell": {"a": 4.242, "c": 5.249}, "sites": [["Pt", "2d", "1/3", "2/3", 0.1656], ["Ga", "1a", 0, 0, 0], ["Ga", "2d", "1/3", "2/3", 0.6432]], "relaxed_in": "r²SCAN", "before_relaxation": {"source": "a measured one from the Crystallography Open Database", "space_group": "P-3m1", "cell": {"a": 4.22, "c": 5.17}, "sites": [["Pt", "2d", "1/3", "2/3", 0.16], ["Ga", "1a", 0, 0, 0], ["Ga", "2d", "1/3", "2/3", 0.633]]}}, "values": {"formation_energy_eV_per_atom": -0.641, "energy_above_hull_meV_per_atom": 20, "cohesive_energy_eV_per_atom": 4.62, "band_gap_eV": 0.0, "states_at_fermi_level_per_eV_per_atom": 0.25, "unenhanced_sommerfeld_coefficient_mJ_per_K2_per_mol_of_atoms": 0.59, "density_g_per_cm3": 12.17, "volume_Å3_per_atom": 16.36, "magnetic_order": "none", "formation_energy_with_spin_orbit_eV_per_atom": -0.616, "band_gap_with_spin_orbit_eV": 0.0, "states_at_fermi_level_with_spin_orbit_per_eV_per_atom": 0.24, "dimensions_of_bonding": 3, "is_polar": false, "nearest_neighbours_Å": {"Pt–Ga": 2.51}, "neighbours": {"Pt": "8 Ga at 2.51 to 2.74 Å and 3 Pt at 3.00 Å", "Ga1": "6 Pt at 2.60 Å and 6 Ga at 3.08 Å", "Ga2": "5 Pt (1 at 2.51, 3 at 2.65 and 1 at 2.74 Å) and 6 Ga (3 at 2.87 and 3 at 3.08 Å)"}, "lowest_mixture_of_other_formulas": [{"formula": "PtGa2", "space_group": "Fm-3m", "share_of_atoms": 0.6, "formation_energy_eV_per_atom": -0.63, "structure_is_from": "the Materials Project"}, {"formula": "PtGa", "space_group": "P6_3/mmc", "share_of_atoms": 0.4, "formation_energy_eV_per_atom": -0.708, "structure_is_from": "Alexandria"}], "energy_above_that_mixture_meV_per_atom": 20}, "measured": ["Measured at an unlisted temperature: a = 4.220 Å and c = 5.170 Å (Zeitschrift für Naturforschung A 2, 177, 1947; COD 7221119). Cells that old were often given in kX units, and so may be 0.2% too short. The relaxed volume is 2.6% larger. In the measured cell, the relaxed fractional coordinates put every atom within 0.06 Å of its measured place.", "Measured: volume 15.95 Å³/atom (diffraction)."], "notes_on_the_results": {"notes": ["The relaxed crystal is itself among the listed phases, one from the Materials Project, and the Materials Project or the COD lists a sample in its space group.", "No lower state came from starting with parallel spins."]}, "run_times": {"relaxation_and_ground_state": ["Our DFT code, r²SCAN single point, 5 runs (5 atoms): from 2 s (525 k-points, light settings) to 12 s (525 k-points, spin-polarised, light settings) on 4 vCPUs (AMD EPYC), summing to 30 s.", "Our DFT code, r²SCAN relaxation (5 atoms, 525 k-points, 4 steps): 10 s on 4 vCPUs (AMD EPYC).", "Our DFT code, r²SCAN single point with band energies (5 atoms, 486 k-points, bands at 330 k-points): 20 s on 4 vCPUs (AMD EPYC).", "Our DFT code, r²SCAN single point with density of states (5 atoms, 288 k-points, 2,304-point k-mesh for the density of states): 14 s on 4 vCPUs (AMD EPYC).", "Our DFT code, r²SCAN+SOC single point with density of states (5 atoms, 288 k-points, 2,304-point k-mesh for the density of states): 34 s on 16 vCPUs (AMD EPYC).", "Together these used 14 vCPU-minutes."]}}